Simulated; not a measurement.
{"formula": "La3NbO4Se2F2", "space_group": "Pnma", "property": "point defect", "of": {"defect": "F vacancy", "site": ["F", "4c", 0.0618, 0.25, 0.8314]}, "method": {"name": "HSE06 supercell at one k-point, with the atoms held where r²SCAN left them after a search in PBEsol, and corrected for its size", "program": "VASP 6.6.1, with our DFT code for the band gap and the permittivities, and pydefect 0.10.1 for the correction", "known_error": "Seven anion vacancies' levels were 0.5 eV from measured ones on average."}, "notes": ["Charges from +1 to −1 were calculated, in a supercell of 144 atoms whose images lie 11.4 Å apart. There, at one mean-value k-point, away from Γ, VASP relaxed six defect structures with PBEsol, and then, with r²SCAN, the best at each charge that the defect held. A relaxation stops, often at its first step in the second functional, once it is predicted to gain under 4 meV more in the first or 8 meV in the second, and that gain is counted. One that runs out of steps may have up to 50 meV left. The size correction (after Kumagai and Oba) uses a static permittivity taken as 18 to over 200 by axis. In our DFT code's perturbation theory with r²SCAN a polar vibration is imaginary, at 37i cm⁻¹, so the crystal has no static permittivity of its own, and that vibration is taken as real and very soft. Of two sites it is on the one that is lowest at a charge of +1, by 0.03 eV in PBEsol. Its other charges were started only there, and on another site its levels may differ.", "In such a compound of Nb, HSE06's gap may be too wide as well as too narrow, and the levels' depths err with it.", "The remaining notes are on the crystal's structure and ground state.", "The gap in r²SCAN is typically 20 to 30% too narrow, by our tests."], "caution": "Some of these results are doubtful; see the notes after them.", "values": {"host_band_gap_eV": 2.66, "stable_charges": [1, 0], "further_charges_may_be_stable": true, "transition_levels": [{"charges": "+1/0", "above_valence_band_eV": 2.15, "below_conduction_band_eV": 0.52}]}, "structure": {"cell": {"a": 11.357, "b": 4.006, "c": 18.173}, "sites": [["La", "4c", 0.004, 0.25, 0.1067], ["La", "4c", 0.0656, 0.25, 0.6987], ["La", "4c", 0.2938, 0.25, 0.9679], ["Nb", "4c", 0.1938, 0.25, 0.3046], ["O", "4c", 0.0547, 0.25, 0.2458], ["O", "4c", 0.282, 0.25, 0.3999], ["O", "4c", 0.3153, 0.25, 0.2398], ["O", "4c", 0.3277, 0.25, 0.8203], ["Se", "4c", 0.007, 0.25, 0.42], ["Se", "4c", 0.2851, 0.25, 0.5915], ["F", "4c", 0.0618, 0.25, 0.8314], ["F", "4c", 0.0692, 0.25, 0.9732]], "relaxed_in": "r²SCAN", "starting_structure": "a calculated one from the Materials Project"}, "ground_state": {"method": "r²SCAN", "program": "our DFT code", "energy_above_hull_meV_per_atom": 0, "magnetic_order": "none"}, "notes_on_the_results": {"notes": ["By its imaginary polar vibration the perfect crystal would distort at 0 K, and these numbers are for the undistorted form.", "VASP then ran HSE06 on three of the defect's structures and on the perfect cell, with the atoms held. Those are the states that were stable in r²SCAN or might become so, and the hybrid hasn't tested any other charge. The valence-band top is the perfect cell's highest level, moved by r²SCAN's step from its k-point to the true top, and the gap of 2.7 eV is HSE06's by our DFT code.", "As the Fermi level rises through the gap, the defect's charge goes from +1 to 0. (+1/0) lies 2.15 eV above the valence-band top and 0.52 eV below the conduction-band bottom. No negative state was found to be stable in the gap (but no starting structure put a second electron into the first one's distortion).", "Counting from the valence-band top, the study from r²SCAN's energies, in the same gap, has (+1/0) at 2.14 eV. That study's energy at a charge of 0 isn't plain r²SCAN's, whose self-interaction tends to spread a carrier. The trapped electron's energy is taken from its orbital, as calculated in the same structure without that carrier.", "At a charge of +1, its 3 nearest La (at first 2.41 Å away) move about 0.1 Å outwards, its nearest F (at first 2.58 Å away) moves about 0.35 Å inwards, and its 2 nearest O (at first 2.78 Å away) move about 0.2 Å inwards. At a charge of 0, with one unpaired electron and 64% of the atoms' spin on one Nb, its 3 nearest La (at first 2.41 Å away) move about 0.1 Å outwards, its nearest F (at first 2.58 Å away) moves about 0.4 Å inwards, and its 2 nearest O (at first 2.78 Å away) move about 0.2 Å inwards.", "With self-interaction taken out, the study in r²SCAN traps an electron 0.52 eV from the conduction-band bottom, at a charge of 0. Methods can differ by half an eV or more on such a carrier, even on one structure."]}, "run_times": {"this_property": ["Our DFT code, r²SCAN single point (48 atoms, 12 k-points): 34 s on 4 vCPUs (AMD EPYC).", "Our DFT code, HSE06 single point (48 atoms, 10 k-points): 8.6 min on 32 vCPUs (AMD EPYC).", "Our DFT code, r²SCAN single point with band energies (48 atoms, 24 k-points, bands at 4 k-points): 16 s on 16 vCPUs (AMD EPYC).", "Our DFT code, r²SCAN DFPT Γ-point phonons, permittivity and Born charges with their ground state (48 atoms, 20 k-points, further k-points of its own for the field's response): 6.8 min on 16 vCPUs (AMD EPYC).", "Our DFT code, r²SCAN DFPT Γ-point phonons with their ground state (48 atoms, 72 k-points): 26 min on 16 vCPUs (AMD EPYC).", "pydefect, finite-size charge corrections, 15 runs: 3 to 11 s each on 4 vCPUs, summing to 76 s.", "Its runs, timed or not, include those on the perfect crystal, and the semilocal search for the defect's structures."]}}